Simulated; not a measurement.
{"formula": "Hf2Zr4C3Sb3", "space_group": "C2/c", "property": "plasma frequency and Fermi velocity", "method": {"name": "r²SCAN", "program": "The DFT code and BoltzTraP2 26.3.1", "known_error": "In our tests on 28 metals, its plasma frequencies missed the measured ones by 13% in the median and were mostly too high, most of all in the magnets Fe and FeSn, at 1.7 and 2.6 times the measured."}, "notes": ["BoltzTraP2 interpolated the bands from 2658 irreducible k-points. The sums over the Fermi surface are at 300 K, without spin–orbit coupling. The plasma frequency is Drude's, unscreened. All electrons are taken to have one mean free path λ, which isn't calculated. Correlations that make electrons heavier are left out."], "values": {"plasma_frequency_eV": 4.4, "rms_fermi_velocity_1e5_m_per_s": 5.34, "resistivity_times_mean_free_path_1e-16_ohm_m2": 14.3, "lowest_plasma_frequency_eV": 3.39, "highest_plasma_frequency_eV": 4.83, "resistivity_times_mean_free_path_along_best_axis_1e-16_ohm_m2": 12.0, "resistivity_times_mean_free_path_along_worst_axis_1e-16_ohm_m2": 23.3}, "structure": {"cell": {"a": 10.342, "b": 5.969, "c": 14.265, "beta": 104}, "sites": [["Hf", "8f", 0.0557, 0.084, 0.9145], ["Zr", "8f", 0.1129, 0.4183, 0.0885], ["Zr", "8f", 0.2197, 0.4157, 0.4115], ["C", "4c", 0.25, 0.25, 0], ["C", "8f", 0.0817, 0.2453, 0.5], ["Sb", "4e", 0, 0.5887, 0.25], ["Sb", "8f", 0.1639, 0.0805, 0.2497]], "relaxed_in": "r²SCAN", "starting_structure": "a calculated one from the Open Quantum Materials Database"}, "ground_state": {"method": "r²SCAN", "program": "dft", "energy_above_hull_meV_per_atom": 58, "magnetic_order": "none"}, "notes_on_the_results": {"notes": ["The plasma frequency is 4.83 eV along b, 4.82 at 2° from a and 3.39 at 2° from the normal to the ab plane, with a root mean square of 4.40. On their own k-mesh, these sums have 0.46 states per eV and atom at the Fermi level.", "The resistivity times λ is 12.0 × 10⁻¹⁶ Ω m² along b, 12.0 along a and 23.3 normal to the ab plane, with a harmonic mean of 14.3."]}, "run_times": {"this_property": ["r²SCAN single point with band energies, 12 runs (24 atoms, 120 k-points): from 60 s (bands at 57 k-points) to 6.5 min (bands at 886 k-points) on 16 vCPUs, summing to 32 min.", "BoltzTraP2, band interpolation and Boltzmann transport, 5 runs (24 atoms, 11 bands): from 3 s (138 irreducible k-points) to 34 s (2,658 irreducible k-points) on 4 vCPUs (AMD EPYC), summing to 53 s.", "Together these used 8.7 vCPU-hours."]}}